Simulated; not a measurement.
{"formula": "Ca3(PO4)2", "space_group": "R-3m", "property": "point defect", "of": {"defect": "Co on Ca's site", "site": ["Ca", "6c", 0, 0, 0.2032]}, "method": {"name": "r²SCAN supercell at one k-point, searched from several starting structures in PBEsol, corrected for its size, and set against HSE06's band edges", "program": "VASP 6.6.1, with our DFT code for the band edges and the permittivity, and pydefect 0.10.1 for the correction", "known_error": "Twenty-nine levels of Ti to Cu, nearly all in tetrahedral semiconductors, were 0.2 eV from measured ones on average, but both in gaps of over 3.5 eV were 0.8 too high; formation energies were 0.5 eV off for Schottky and Frenkel pairs, nearly all in halides, and a like calculation of neutral oxygen vacancies was 0.8 eV off."}, "notes": ["Only the nearest neighbours are listed, so longer bonds may be left out.", "The remaining notes are on the crystal's structure and ground state.", "The measured crystal that matches it was made under high pressure, and may be only metastable at normal pressure.", "A real form can lie above another if it is made at high pressure or temperature. DFT can also misrank two forms, as r²SCAN puts rutile above anatase, and hcp Co above bcc.", "The gap in r²SCAN is typically 20 to 30% too narrow, by our tests."], "caution": "Some of these results are doubtful; see the notes after them.", "structure": {"cell": {"a": 5.245, "c": 18.638}, "sites": [["Ca", "3a", 0, 0, 0], ["Ca", "6c", 0, 0, 0.2032], ["P", "6c", 0, 0, 0.4051], ["O", "6c", 0, 0, 0.3233], ["O", "18h", 0.1602, 0.8398, 0.567]], "relaxed_in": "r²SCAN", "starting_structure": "a measured one from the Crystallography Open Database"}, "values": {"stable_charges": null, "transition_levels": null, "formation_energy_with_fermi_level_at_valence_band_top_eV": null, "formation_energy_with_fermi_level_in_mid_gap_eV": null}, "ground_state": {"method": "r²SCAN", "program": "our DFT code", "energy_above_hull_meV_per_atom": 15, "magnetic_order": "none"}, "notes_on_the_results": {"notes": ["Charges from +3 to −3 were calculated, in a supercell of 78 atoms whose images lie 10.1 Å apart. There, at one mean-value k-point, away from Γ, VASP relaxed 39 defect structures with PBEsol, and then, with r²SCAN, the best at each charge that the defect held. A relaxation stops, often at its first step in the second functional, once it is predicted to gain under 4 meV more in the first or 8 meV in the second, and that gain is counted. One that runs out of steps may have up to 50 meV left. The size correction (after Kumagai and Oba) uses a static permittivity of 9 to 35 by axis. Of two sites it is on the one that is lowest at a charge of +1, by 0.27 eV in PBEsol. Its other charges were started only there, and on another site its levels may differ.", "The band edges are HSE06's, by our DFT code, 7.5 eV apart. Aligned by the mean electrostatic potential, HSE06's valence-band top lies 0.82 eV below r²SCAN's, and its conduction-band bottom 0.34 eV above r²SCAN's, whose gap is 6.32 eV with the supercell's settings. Unless it is said below, a deep level stays put while those edges move, so its depth changes by that edge's shift.", "The defect's levels aren't settled, since at a charge of −3 a run didn't finish or didn't settle.", "The study goes on without counting those runs of the defect, so none of the numbers below is settled. As the Fermi level rises through the gap, the defect's charge goes from +2 to +1, then 0, then −1, then −3. (+2/+1) lies 0.24 eV above the valence-band top and 7.24 eV below the conduction-band bottom. (+1/0) lies 1.26 eV above the valence-band top and 6.22 eV below the conduction-band bottom. (0/−1) lies 4.00 eV above the valence-band top and 3.48 eV below the conduction-band bottom. (−1/−3) lies 6.06 eV above the valence-band top and 1.42 eV below the conduction-band bottom. It takes more than one electron at once, but there the charge −2 lies 0.01 eV higher, so near that a negative U isn't shown.", "At a charge of +1, with four unpaired electrons and 77% of the atoms' spin on one Co, it has 5 O at 1.86 to 2.13 Å, where Ca had 10 O at 2.24 to 2.68 Å (of which 5 O are now 3.09 to 3.53 Å away), and lies 1.0 Å off the site. At a charge of 0, with three unpaired electrons and 91% of the atoms' spin on one Co, it has 5 O at 2.00 to 2.24 Å, where Ca had 10 O at 2.24 to 2.68 Å (of which 5 O are now 2.99 to 3.44 Å away), and lies 0.9 Å off the site. At a charge of +2, with three unpaired electrons and 75% of the atoms' spin on one Co, it has 5 O at 1.81 to 1.98 Å, where Ca had 10 O at 2.24 to 2.68 Å (of which 5 O are now 3.20 to 3.59 Å away), and lies 1.0 Å off the site. At a charge of −1, with two unpaired electrons and 96% of the atoms' spin on one Co, it has 4 O at 1.95 to 2.25 Å, where Ca had 10 O at 2.24 to 2.68 Å (of which 6 O are now 2.76 to 3.63 Å away), and lies 1.0 Å off the site. At a charge of −3, it has 4 O at 1.87 to 2.83 Å and 1 P at 2.10 Å, where Ca had 10 O at 2.24 to 2.68 Å (of which 6 O are now 3.43 to 4.39 Å away), and lies 1.8 Å off the site.", "Formation energy, not settled: 1.14 eV with the Fermi level in mid-gap (−0.37 eV at the valence-band top and −5.18 eV at the conduction-band bottom), under the conditions of growth that favour the defect most, with chemical potentials, counted from the elements at 0 K, of 0.00 eV for Co and −5.05 eV for Ca, in equilibrium with elemental Co and solid Ca₉Co(PO₄)₇ from the Materials Project. Where the energy is below zero, the defect would form until it had moved the Fermi level.", "At a charge of −1 the defect can capture a hole from the valence-band top, which frees 4.00 eV. Its luminescence isn't settled, since its levels aren't, so these numbers are only for information. The atoms then move, by 4.4 amu^½ Å in mass-weighted distance, and give 1.53 eV to phonons, so the emission peaks at 2.47 eV. Of that relaxation, 0.58 eV is the correction for the cell's size, mostly for the ions' polarisation beyond it. The motion and its forces are only those within the cell. By the forces that set off that motion, the phonons' mean energy is 63 meV, and so the Huang–Rhys factor is 24. That makes the band 0.73 eV wide at half its height in the cold, and 0.80 eV at 300 K. The two states' parabolas cross 1.00 eV up, which is the classical barrier to capture without light. Any error in HSE06's gap passes into these energies.", "At a charge of −3 at least one starting structure didn't settle, or rearranged the whole cell, and is left out. Where Co has a partly filled d or f shell, its levels are less sure, since r²SCAN misplaces such a shell. The spin isn't settled, since with one unpaired electron the charge of +2 lies only about 0.06 eV higher than with three. That near the valence-band top, and at so high a charge, (+2/+1) may not lie in the gap at all, given the error of the correction for the cell's size.", "The remaining notes are on the crystal's structure and ground state.", "The crystal lies 15 meV per atom above another structure of this formula, one from the Materials Project in space group R3."]}, "run_times": {"this_property": ["Our DFT code, r²SCAN single point (13 atoms, 108 k-points): 6 s on 4 vCPUs (Intel Xeon).", "Our DFT code, HSE06 single point with band energies (13 atoms, 36 k-points, bands at 1 k-point): 14 s on 16 vCPUs (AMD EPYC).", "Our DFT code, r²SCAN single point with band energies (13 atoms, 196 k-points, bands at 4 k-points): 7 s on 4 vCPUs (Intel Xeon).", "Our DFT code, r²SCAN DFPT Γ-point phonons, permittivity and Born charges with their ground state (13 atoms, 108 k-points, further k-points of its own for the field's response): 18 s on 16 vCPUs (AMD EPYC).", "pydefect, finite-size charge corrections, 44 runs: 2 to 3 s each on 4 vCPUs, summing to 1.7 min.", "Its runs, timed or not, include those on the perfect crystal, and any on an element, but not those behind its hull of competing phases."]}}